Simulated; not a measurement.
{"formula": "RbAuPSeS2", "space_group": "C2/m", "property": "electric field gradients and quadrupole couplings", "method": {"name": "r²SCAN+rVV10", "program": "dft", "known_error": "These runs use's own PAW data, which differ from the ground state's."}, "notes": ["The gradients are for atoms at rest. Vzz is the tensor's principal value of largest size. A coupling is the size of eQVzz/h, for the isotope's tabulated quadrupole moment Q (Stone, IAEA, INDC(NDS)-0833, 2021).", "Spin–orbit coupling is left out, which can move the gradients at and beside Au. In our tests it moved some heavy elements' by next to nothing, and Bi's in Bi₂Se₃ by over half.", "The remaining notes are on the crystal's structure and ground state.", "The gap in r²SCAN+rVV10 is typically 20 to 30% too narrow, by our tests."], "caution": "Some of these results are doubtful; see the notes after them.", "structure": {"cell": {"a": 12.237, "b": 6.999, "c": 7.922, "beta": 114.25}, "sites": [["Rb", "4i", 0.2048, 0, 0.7204], ["Au", "4g", 0, 0.2506, 0], ["P", "4i", 0.4709, 0, 0.3447], ["Se", "4i", 0.2799, 0, 0.2034], ["S", "8j", 0.056, 0.2546, 0.315]], "relaxed_in": "r²SCAN+rVV10", "starting_structure": "a calculated one from the Open Quantum Materials Database"}, "values": {"sites": {"Rb": {"Vzz_1e21_V_per_m2": -1.89, "asymmetry": 0.37, "isotope": "87Rb", "quadrupole_coupling_size_MHz": 6.1, "highest_NQR_line_MHz": 3.12}, "Au": {"Vzz_1e21_V_per_m2": -51.8, "asymmetry": 0.12, "Vzz_axis": "towards a neighbouring S", "isotope": "197Au", "quadrupole_coupling_size_MHz": 685, "highest_NQR_line_MHz": 343}, "P": {"Vzz_1e21_V_per_m2": -1.69, "asymmetry": 0.35}, "Se": {"Vzz_1e21_V_per_m2": 50.9, "asymmetry": 0.14}, "S": {"Vzz_1e21_V_per_m2": 17.4, "asymmetry": 0.94, "isotope": "33S", "quadrupole_coupling_size_MHz": 29.2, "highest_NQR_line_MHz": 16.6}}}, "ground_state": {"method": "r²SCAN+rVV10", "program": "dft", "energy_above_hull_meV_per_atom": 2, "magnetic_order": "none"}, "notes_on_the_results": {"notes": ["By Löwdin's projections in the DFT code, Au's d orbitals hold 9.69 electrons, and dxy + dx²−y² − (dxz + dyz)/2 − dz² is +0.25, with z along the axis of Vzz. These counts move charge from anions to cations, so they compare only between sites with like neighbours, and to about 0.03 electron. A positive imbalance makes Vzz more positive, but uneven p orbitals, which aren't counted, often outweigh it.", "The gradient at Au is less sure than the known error says. Those of linear gold(I) were 11 to 38% too small, and those of square-planar gold(III) up to 1.9 mm/s off, most of all where the measured one is near zero.", "Where the asymmetry is near 1, Vzz's sign and axis say little."]}, "run_times": {"this_property": ["r²SCAN+rVV10 single point with electric field gradients (12 atoms, 135 k-points): 57 s on 4 vCPUs (Intel Xeon).", "r²SCAN+rVV10 single point (12 atoms, 135 k-points): 9 s on 16 vCPUs (AMD EPYC).", "Together these used 6.2 vCPU-minutes."]}}